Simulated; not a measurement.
{"formula": "Ce3Ga", "space_group": "Pm-3m", "property": "phonon-limited electrical resistivity", "method": {"name": "An attempt at harmonic phonons and their coupling to each spin's electrons by linear response in PBEsol, without spin–orbit coupling", "program": "dft", "known_error": "It leaves out magnons and disorder of the spins, and in our tests it gave 0.24 to 0.79 times the measured resistivities of seven magnets that are ordered at 300 K, and Fe's current a polarisation of 21%, against 77% measured in a film (arXiv:2412.20531), but no crystal in those tests has f electrons among its bands."}, "notes": ["It's in PBEsol since we don't run r²SCAN's linear response on magnets.", "The remaining notes are on the crystal's structure and ground state.", "r²SCAN leaves the 4f electron of trivalent Ce at the Fermi level, which can make an insulator a metal. A partly filled 4f shell has several states in r²SCAN, and a calculation can end in one that is up to 0.1 eV per atom above the lowest.", "r²SCAN can give a metal moments that are too large, or that the real one lacks, and can choose the wrong order."], "caution": "Some of these results are doubtful; see the notes after them.", "structure": {"cell": {"a": 4.7}, "sites": [["Ce", "3c", 0, 0.5, 0.5], ["Ga", "1a", 0, 0, 0]], "relaxed_in": "r²SCAN", "starting_structure": "a calculated one from the Materials Project"}, "values": {"resistivity_300K_microohm_cm": null}, "ground_state": {"method": "r²SCAN", "program": "dft", "energy_above_hull_meV_per_atom": 3, "magnetic_order": "ferromagnetic"}, "notes_on_the_results": {"notes": ["No value is given. PBEsol loses or turns 72% of its moments, so the response would be of another state than the ground state's. Either state may be the real one. PBEsol treats the f electrons of Ce as ordinary band electrons, which is wrong where they are nearly localised.", "Its moments change by 29% with the smearing and k-points of the linear response, so they are too fragile for it.", "The run wasn't on the structure given, but on the one to which it relaxes again in PBEsol.", "The remaining notes are on the crystal's structure and ground state.", "Learned potentials relaxed some other structures of this formula and put them higher, and DFT didn't calculate them, so one may still be lower."]}, "run_times": {"this_property": ["PBEsol single point (4 atoms, 5×5×5 k-mesh, spin-polarised): 9 s on 4 vCPUs (Intel Xeon).", "PBEsol relaxation (4 atoms, 500 k-points, spin-polarised, 5 steps): 18 s on 4 vCPUs (Intel Xeon).", "PBEsol relaxation (4 atoms, 2,916 k-points, spin-polarised, 4 steps): 11 s on 16 vCPUs (Intel Xeon).", "PBEsol DFPT electron–phonon coupling with its ground state and Boltzmann resistivity, stopped early after an imaginary phonon (4 atoms, 9×9×9 k-mesh, 3×3×3 q-mesh, spin-polarised): 13 min on 16 vCPUs (Intel Xeon).", "Together these used 3.5 vCPU-hours."]}}